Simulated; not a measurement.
{"fragment": "CH2CH2OH", "formula": "C2H5O", "covered_by": "hfac*, 2 in the cell, or 1.3 a nm²", "abbreviations": {"hfac": "hexafluoroacetylacetonate, C5HO2F6"}, "face": "Ru(0001)", "about": "Part of a network of reactions for the thermal atomic layer deposition of Ru on itself. The slab was cut from the crystal at rev-vdW-DF2's lattice (a = 2.711, c = 4.276 Å), and is 6.4 Å thick, with its lowest 50% of atoms held. In rev-vdW-DF2's tests of this slab with Cl, CO and an adatom, a finer k-mesh than the energies' moved an energy of adsorption by up to 0.01 eV (0.5%), a wider cell (where the site was the same) by 0.01 eV (0.6%), and more held layers by 0.07 eV (3.3%), where the percentages are of those energies' mean size.", "method": "Plane-wave PAW DFT in our DFT code. rev-vdW-DF2 made the structures and vibrations, from starts that learned potentials proposed, and r²SCAN+rVV10, optB88-vdW and RPBE are single points on those structures. optB88-vdW is close kin to rev-vdW-DF2, so their agreement shows little. RPBE has no dispersion, so it binds large fragments too weakly, to the slab and to each other. A star marks what is adsorbed. Energies are electronic, with no zero-point energy unless they say so. PET-MAD ran with D3 dispersion. The slab is Ru100, with its lowest 50 atoms held, in a cell of 1.59 nm² by 25 Å, with a dipole correction. Its k-mesh is 2×2 shifted for structures and 3×3 shifted for energies, which are extrapolated from a Gaussian smearing of 0.2 eV. Each energy had a search for lower electronic states. rev-vdW-DF2's also tested for a magnet, and the other methods have spin only where it found one. In a bond or a structure the slab's atoms are marked (s) and the layer's (l), and z is from the slab's highest atom under the layer alone. Atoms count as bonded within 1.22 times the sum of their covalent radii plus 0.1 Å, and hollows of different stacking aren't told apart. Wavenumbers are with the slab held still, so by the reduced mass the stretch of a bond to one of its atoms is too low, by up to about half where that atom is much the lighter. The layer is held still too, so the stretch of a heavy atom's bond to one of its light atoms can be several times too low. The layer's copies are spectators, and whatever the equation names is added to them. Every structure has that same count, which stay whole on the slab but are arranged anew, and its energy is taken against the layer alone, as its own search arranged it, which needn't be the lowest way. What is added can squeeze the spectators into the rest of a small cell, which can cost more than on a wide face at this coverage. Only a metal atom that is added, bare or in a complex, may bond to spectators, and not if one of its ligands is their like. Any other bond to one counts as another species, and so as another step. Whether such a layer would form, or last at a process's temperature, isn't tested here.", "the_layer_alone_in_rev-vdW-DF2": {"copies_by_their_bonds": {"C to 1 Ru (×2); C to 2 Ru; O to 2 Ru (×2)": 2}}, "known_errors": ["Against 9 binding energies of H, O and small molecules on Ru, Rh and Ir, derived from measurements, the mean absolute error was 0.33 eV (29% of the mean size) in rev-vdW-DF2, 0.49 (43%) in r²SCAN+rVV10, 0.33 (29%) in optB88-vdW and 0.29 (25%) in RPBE. In rev-vdW-DF2, all of them were too strong. RPBE's error is mostly that of NH₃ and two alkanes, which it binds too weakly or not at all. In rev-vdW-DF2, 7 differences between them of over 0.2 eV (0.61 on average) were 25% off, and 100% had the right sign. So rev-vdW-DF2 missed our pass mark (0.2 eV and 25%, with differences under 50% off and 85% right in sign). Trends between faces are barely tested. No measured case had a halogen, a precursor or a large ligand, or was on Mo or a compound.", "That check is of clean faces. Among spectators only two values were checked, water's binding among O on Ru and CO's barrier to burning among O on Rh (with 0.44 of a layer, against the measured 0.5), and the mean absolute error was 0.18 eV (20% of the mean size) in rev-vdW-DF2, 0.33 (37%) in r²SCAN+rVV10, 0.18 (21%) in optB88-vdW and 0.27 (30%) in RPBE. These are too few for a pass.", "A lower arrangement may exist. A fragment that is no step's reactant has seldom had such a start.", "Of 161 random states and tops on covered faces, a search twice as long from another seed found one lower by over 0.1 eV for 29 (18%), by 1.12 eV at most, and only a higher one for 25. It found one for 1 of the 2 that had none.", "In 14 random cases with no spin in the narrower cells, VASP's r²SCAN+rVV10 gave the saddles' heights over their two ends within 0.008 eV of this program's on average (1.0% of their mean size), and 0.04 eV at worst."], "search": "The learned potential PET-MAD relaxed 73 starts, and then 48 changes to the lowest. Some were set aside, as it broke up (5 starts); it bonded to a spectator (1 start). Another learned potential relaxed the lowest again. DFT relaxed 3 of the proposed structures.", "reaction": "2 CH4(g) + H2O(g) → CH2CH2OH* + 2.5 H2(g)", "its_energy_eV": {"covered": {"rev-vdW-DF2": 0.8, "r²SCAN+rVV10": 0.82, "optB88-vdW": 0.76, "RPBE": 2.29, "range": "1.53 eV, 131% of their mean size (0.06 eV without RPBE)", "signs": "agree"}, "clean": {"rev-vdW-DF2": 1.19, "r²SCAN+rVV10": 1.17, "optB88-vdW": 1.22, "RPBE": 2.5}}, "rise_from_the_clean_face_eV": {"rev-vdW-DF2": -0.39, "r²SCAN+rVV10": -0.36, "optB88-vdW": -0.46, "RPBE": -0.22, "range": "0.24 eV, 67% of their mean size (0.10 eV without RPBE)", "signs": "agree"}, "in_rev-vdW-DF2": {"bonded": "C to 1 Ru; O to 1 Ru", "bonded_on_the_clean_face": "C to 2 Ru; H to 1 Ru; O to 1 Ru", "bonds_to_the_slab_Å": {"C1–Ru(s)": [2.15], "O7–Ru(s)": [2.16]}, "own_bonds_Å": {"C1–H2": 1.1, "C1–H3": 1.1, "C1–C4": 1.5, "C4–H5": 1.11, "C4–H6": 1.12, "C4–O7": 1.45, "O7–H8": 0.99}, "bader_charge_e": -0.11, "bader_charges_e": {"C1": -0.18, "H2": 0.01, "H3": 0.02, "C4": 0.44, "H5": 0.04, "H6": -0.01, "O7": -1.05, "H8": 0.61}, "work_function_eV": {"the_layer_alone": 5.59, "with_it": 5.3}, "wavenumbers_cm-1": "82 153 171 244 322 410 457 632 773 860 896 1012 1058 1107 1191 1244 1357 1377 1434 2670 2902 2936 2984 3251", "to_the_nearest_spectators_Å": ["H8–O(l) 1.76", "O7–O(l) 2.77"], "structure_Å": "C1 0.00 0.00 2.09; H2 0.89 -0.52 2.48; H3 -0.89 -0.50 2.49; C4 0.03 1.44 2.54; H5 0.01 1.54 3.64; H6 0.96 1.97 2.19; O7 -1.14 2.11 2.03; H8 -1.17 3.07 2.31; Ru(s) 0.01 -0.24 -0.05; Ru(s) -1.30 2.10 -0.12; O(l) -1.42 4.68 1.66; O(l) -3.57 0.83 1.63"}, "notes": ["Some of the clean face's values are from a cell of another width."], "run_times": ["a search for a fragment's layers with the learned potential PET-MAD (212 atoms): 6,185 s on 16 vCPUs (AMD EPYC).", "anneals by molecular dynamics, and relaxations with a learned potential, and not DFT (128 atoms): 89 s on one shared H100.", "relaxations with a learned potential, and not DFT, 2 runs (128 to 136 atoms): 2 to 3 s each on one shared H100.", "rev-vdW-DF2 relaxation of a slab in our DFT code, 7 runs (128 to 136 atoms): 179 to 399 s each on 16 vCPUs (AMD EPYC, Intel Xeon).", "a run of our DFT code that needed more memory (128 atoms): 363 s on 16 vCPUs (AMD EPYC).", "rev-vdW-DF2 single point on a slab in our DFT code, with a search for lower electronic states (128 atoms): 447 s on 32 vCPUs (AMD EPYC).", "a search for a fragment's poses with the learned potential PET-MAD (108 atoms): 520 s on 16 vCPUs (Intel Xeon).", "a search for a fragment's poses among spectators with the learned potential PET-MAD (136 atoms): 425 s on 16 vCPUs (AMD EPYC).", "rev-vdW-DF2 single point on a slab in our DFT code, with a search for lower electronic states, 3 runs (128 to 136 atoms): 69 to 1,848 s each on 16 vCPUs (AMD EPYC, Intel Xeon).", "r²SCAN+rVV10 single point on a slab in our DFT code, with a search for lower electronic states, 2 runs (128 to 136 atoms): 453 to 574 s each on 16 vCPUs (AMD EPYC, Intel Xeon).", "optB88-vdW single point on a slab in our DFT code, with a search for lower electronic states, 2 runs (128 to 136 atoms): 141 to 148 s each on 16 vCPUs (AMD EPYC, Intel Xeon).", "RPBE single point on a slab in our DFT code, with a search for lower electronic states, 2 runs (128 to 136 atoms): 119 to 120 s each on 16 vCPUs (AMD EPYC).", "rev-vdW-DF2 force constants of an adsorbate by finite differences in our DFT code, 2 runs (136 atoms): 855 to 1,937 s each on 16 vCPUs (AMD EPYC, Intel Xeon)."]}